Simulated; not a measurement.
{"property": "migration barrier of a dopant or an impurity", "host": "Y3Al5O12", "host_structure": "garnet", "guest": "Zn", "defect": "interstitial Zn", "charge": 2, "unpaired_electrons": 0, "choice_of_charge": "A rough first look in r²SCAN tried the charges +2 and 0. This one was taken as the lowest of those over part of the gap. It needn't be the stable one at a given Fermi level.", "definition": "The highest point of the lowest path that was found on which the guest can travel without end in at least one direction, counted from the defect's lowest form (a form is a relaxed local minimum), at a fixed charge and spin. As for diffusion in equilibrium, the path needn't pass through that form, though a guest that starts there has to get out of it first. The guest may take a host atom's site while that atom stays beside it (within 3.3 Å for the lowest form, unless the path has a lower one, and about 4.7 Å on the way, or 0.3 Å more in the larger cell). It leaves out the energy to form the defect, and any trapping at others.", "method": "Plane-wave PAW DFT in our DFT code, on the host's r²SCAN lattice, with the supercell fixed and all atoms free. Forms were relaxed from many starts and joined by climbing-image elastic bands, in r²SCAN at 420 eV, in 80 sites with one mean-value k-point. The search then went on from its low forms and hops in 320 sites with the Γ point. In all it took 117 relaxations and 78 bands in r²SCAN. r²SCAN's barrier is from single points on the deciding structures, at 520 eV with one mean-value k-point. HSE06's adds to each of those the change from r²SCAN to HSE06 in the 80-site cell, where both relaxed the forms and the bands. HSE06 had no search of its own. The barrier has no spin polarisation. Single points at 420 eV, with the searches' k-points, then tested the lowest form and the highest saddle against r²SCAN's triplet and, if that lay under 2.5 eV above, against a start with opposite spins. Warnings about magnetism can come from those. A charged cell has a uniform background, and no correction, which would nearly cancel in a barrier. There is no zero-point, thermal, spin–orbit or added dispersion term.", "known_errors": "Against measured barriers of interstitials, r²SCAN missed 13 in covalent semiconductors, mostly silicon, by 0.11 eV on average (at worst 0.75 too low); 5 of H, Li and He in TiO₂, SnO₂ and In₂O₃ by 0.42 eV on average (at worst 1.15 too low); and 10 loosely measured ones, most in nitrides, by 0.43 eV on average (at worst 1.15 too low). HSE06 did about as well. None was of a halogen or in HfO₂, ZrO₂ or Al₂O₃, and a measured barrier can include trapping or be along a harder direction. The search can miss a lower form or path. A second one, with other random starts and twice the effort, moved 3 of 97 barriers by over 0.1 eV. VASP, on the same structures, came within 0.02 eV of 18 r²SCAN barriers of closed-shell defects in hosts with a gap, on average, and 0.11 at worst.", "migration_barrier_eV": {"r2SCAN": 0.81, "HSE06": 0.83}, "r2SCAN_barrier_is_for_travel": "in all three dimensions", "directions": {"about": "These are r²SCAN's as relaxed, and those by extent count from form A. Directions and planes are in the conventional cell, and stand for their equivalents, which together may span more dimensions than one path does. All but the lowest had a lighter search, and so are upper bounds.", "r2SCAN_barriers_by_extent_of_travel_eV": {"in all three dimensions": 0.81}}, "path": {"about": "Structures and energies here are r²SCAN's as relaxed, before the final single points, and energies count from form A. A letter stands for all of a form's copies by symmetry, and a hop may be taken either way. Up to five of the lowest forms are listed, with those on the path. Other atoms than those named may lie well off their sites.", "forms": {"A": {"r2SCAN_energy_eV": 0.0, "is": "Zn between the sites, with a displaced Al atom 2.5 Å from it. Nearest to the guest are 4 O at 1.81 to 2.06 Å."}, "B": {"r2SCAN_energy_eV": 0.09, "is": "Zn between the sites. Nearest to the guest are 3 O at 1.80 to 1.98 Å and 1 O at 2.22 Å."}, "C": {"r2SCAN_energy_eV": 0.42, "is": "Zn between the sites. Nearest to the guest are 4 O at 1.85 to 1.96 Å."}, "D": {"r2SCAN_energy_eV": 0.55, "is": "Zn between the sites, with a displaced Al atom 2.7 Å from it. Nearest to the guest are 2 O at 1.80 to 1.84 Å and 2 O at 2.11 to 2.12 Å."}, "E": {"r2SCAN_energy_eV": 0.6, "is": "Zn 0.6 Å from a site of Al, with a displaced Al atom 2.5 Å from it. Nearest to the guest are 3 O at 1.79 to 1.96 Å."}, "F": {"r2SCAN_energy_eV": 0.7, "is": "Zn between the sites. Nearest to the guest are 2 O at 1.91 Å, 4 O at 2.13 to 2.18 Å and 2 Al at 2.24 Å."}}, "hops": [{"hop": 1, "between": ["C", "A"], "largest_moves": "Zn by 1.2 Å and Al by 1.1 Å", "r2SCAN_energies_along_it_eV": [0.42, 0.53, 0.32, 0.1, 0.07, 0.0]}, {"hop": 2, "between": ["F", "C"], "largest_moves": "Zn by 1.5 Å", "r2SCAN_energies_along_it_eV": [0.7, 0.81, 0.71, 0.49, 0.42], "is_the_highest": true}, {"hop": 3, "between": ["C", "C"], "largest_moves": "Zn by 1.8 Å", "r2SCAN_energies_along_it_eV": [0.42, 0.55, 0.71, 0.61, 0.48, 0.42]}], "a_sequence_of_hops_that_repeats": [1, 2, 2, 3, 1], "at_the_highest_saddle": "Nearest to the guest are 4 O at 1.85 to 2.14 Å."}, "r2SCAN_as_relaxed_by_sites_in_the_supercell_eV": {"80": 0.74, "320": 0.81, "80, for the larger cell's form and saddle": 0.74}, "structures": {"about": "The cells are the host's r²SCAN ones. The atoms are those within 4.5 Å of the guest, in Å from it, as r²SCAN relaxed them. The saddle needn't lie beside the lowest form.", "space_group": "Ia-3d (230)", "conventional_cell_ang": [[12.009, 0.0, 0.0], [0.0, 12.009, 0.0], [0.0, 0.0, 12.009]], "supercell_ang": [[12.009, 12.009, 0.0], [12.009, -12.009, 0.0], [-12.009, 0.0, -12.009]], "lowest_form": ["Zn 0.00 0.00 0.00", "O -0.08 1.77 -0.39", "O -0.34 -0.77 1.78", "O 1.83 -0.76 0.49", "O -1.81 -0.60 -0.77", "Al 1.34 -0.08 2.15", "Al -0.83 -1.23 -2.14", "O 0.27 0.07 -2.59", "O 0.32 -2.36 -1.41", "Al -2.43 -1.18 1.01", "Al 0.64 1.97 -2.10", "Y 0.67 -2.76 0.97", "O 1.37 1.64 2.22", "Y -2.38 2.01 -0.56", "O 2.41 1.25 -1.66", "O -2.87 0.63 1.30", "Y 2.18 -1.15 -2.11", "O -1.72 -2.91 0.63", "Y 0.67 3.36 0.94", "O -1.16 2.55 -2.49", "O -1.76 3.12 1.36", "Al -2.32 1.86 2.47", "Al 3.70 -1.17 0.92", "O -1.10 1.30 3.62", "Al 3.63 1.86 -0.53", "O 1.05 3.71 -1.49", "O 3.06 -0.60 2.73", "O -2.01 -1.77 -3.27", "O -2.71 -1.73 2.77", "O 1.05 -2.44 3.38", "Y -0.89 -1.21 4.04", "O 4.22 0.65 0.65", "O 1.05 0.02 4.23", "O -4.13 -1.50 0.35", "O 3.07 3.12 0.57", "O 4.01 -1.72 -0.84", "O -3.54 1.24 -2.39", "O 3.06 -2.95 1.32", "Al 0.66 1.97 3.99"], "highest_saddle": ["Zn 0.00 0.00 0.00", "O 0.35 -1.54 0.96", "O 0.00 0.06 -1.92", "O -1.44 0.62 1.26", "O 2.06 0.58 -0.09", "Al 1.17 1.37 -1.46", "Al -0.35 -0.45 2.26", "O -0.04 2.35 -0.65", "O -2.03 -1.33 -0.88", "Al -0.48 -2.16 -1.46", "O 0.86 0.79 2.50", "Y -1.96 1.30 -1.49", "O 1.33 -2.42 -1.57", "Y -0.38 2.64 1.82", "Y 2.67 -1.99 0.30", "Al 2.62 1.13 1.80", "O -1.10 -1.66 3.17", "O 2.01 2.90 1.40", "Al -3.30 -1.91 0.26", "O 3.18 -0.69 2.10", "O -0.74 -3.75 -0.65", "O 2.38 1.82 -2.55", "Al -3.37 1.07 1.77", "Y -0.36 -3.47 1.87", "O -1.01 -2.28 -3.14", "O -3.67 1.66 -0.06", "Al 2.59 -1.86 -2.73", "O -3.92 -0.70 1.39", "O 3.80 -1.29 -1.57", "O -1.61 1.49 -3.72", "Al -0.37 4.16 -1.24", "O 2.06 -3.18 2.17", "O -2.73 -3.14 1.39", "Y -0.39 -0.39 -4.36", "O 2.00 -0.66 -3.87", "Y 4.14 1.10 -1.24", "O -2.17 3.55 -1.64", "O -2.75 2.86 2.11"]}, "warnings_in_any_run_including_those_set_aside": {"cutoff_below_recommended": "The cutoff of 420 eV is below the recommended 500 eV.", "changed_orbitals": "An atom's p, d or f electrons moved to other orbitals or atoms between two SCF runs.", "neb_end_point": "The last end point is at least 0.680 eV higher than another geometry on the same side of the energy maximum, so the barrier from this end point is underestimated.", "lost_moment": "An atom or the cell lost its initial magnetic moment."}, "run_times": ["a first look at one charge, with several r²SCAN relaxations side by side, in our DFT code (81 atoms): 108 s on 16 vCPUs (AMD EPYC).", "a stretch of the search, which is many r²SCAN relaxations and elastic bands, in our DFT code, 2 runs (81 to 321 atoms): 3,792 to 3,987 s each on 16 vCPUs (AMD EPYC).", "r²SCAN single point, in our DFT code, 2 runs (81 atoms): 15 to 17 s each on 16 vCPUs (AMD EPYC).", "r²SCAN single point, at the higher cutoff and on the finer mesh, in our DFT code, 7 runs (321 atoms): 84 to 97 s each on 16 vCPUs (AMD EPYC).", "relaxations in r²SCAN and then in HSE06, in our DFT code, 2 runs (81 atoms): 52 to 53 s each on 16 vCPUs (AMD EPYC).", "elastic bands in r²SCAN and then in HSE06, with their ends' relaxations, in our DFT code, 5 runs (81 atoms): 179 to 271 s each on 16 vCPUs (AMD EPYC).", "HSE06 single point, in our DFT code (81 atoms): 27 s on 16 vCPUs (AMD EPYC).", "r²SCAN single points that test a closed shell against spin-polarised states, in our DFT code, 3 runs (81 to 321 atoms): 40 to 199 s each on 16 vCPUs (AMD EPYC)."]}